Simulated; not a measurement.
{"formula": "Rh6SnSb", "space_group": "Fm-3m", "property": "Bader charges", "method": {"name": "r²SCAN, with Bader's analysis of the density", "program": "our DFT code", "known_error": "In our tests on over 100 crystals, our DFT code's and VASP's mean charges of an element differed by 0.01 e in the median, and by about 0.3 e at most, in perchlorates, where our DFT code's match a calculation with all the electrons."}, "notes": ["A Bader charge is not an oxidation state: in a salt it's usually smaller, and in an alloy it also counts how the atoms share the space.", "Our own script averages the atoms' charges, and gives any maximum of the density on a bond between two like atoms of a non-metal or metalloid to those atoms.", "Electrons between the atoms, as in an electride, count as an atom's unless the density has a maximum there.", "The values leave out spin–orbit coupling."], "values": {"mean_charges_e": {"Rh": -0.27, "Sn": 0.9, "Sb": 0.75}, "mean_basin_volumes_Å3": {"Rh": 15.3, "Sn": 14.1, "Sb": 15.3}}, "structure": {"cell": {"a": 7.85}, "sites": [["Rh", "24d", 0, 0.25, 0.25], ["Sn", "4a", 0, 0, 0], ["Sb", "4b", 0.5, 0.5, 0.5]], "relaxed_in": "r²SCAN", "starting_structure": "a calculated one, made by putting other elements into a structure from the Materials Project or the Crystallography Open Database and relaxing it with the learned potential PET-OMat"}, "ground_state": {"method": "r²SCAN", "program": "our DFT code", "energy_above_hull_meV_per_atom": 33, "magnetic_order": "none"}, "run_times": {"this_property": ["Our DFT code, r²SCAN single point with Bader charges (8 atoms, 9×9×9 k-mesh): 11 s on 4 vCPUs (AMD EPYC)."]}}